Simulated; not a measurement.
{"formula": "AgCrTeO6", "space_group": "Cc", "property": "lattice thermal conductivity", "of": {"temperature_K": 300}, "method": {"name": "the phonons' Boltzmann equation with three-phonon, four-phonon and isotope scattering but none by spins, and wave-like tunnelling between branches, on forces from r²SCAN", "program": "The DFT code, phono3py 4.13 and FourPhonon 1.3, with our own scripts for the force constants", "known_error": "In our test of r²SCAN near 300 K on 44 crystals that are bonded in three dimensions, it lay typically 13% above single crystals' measured values and 50% above polycrystals', and one in ten was off by a factor of 2. None of those was a metal or a magnet, or held hydrogen."}, "notes": ["The crystal is taken as perfectly ordered, and any mixing of its elements on one kind of site, as in a solid solution, would usually lower the conductivity, and greatly if their masses differ widely.", "The conductivity is a mean over directions, for the perfect lattice as it is at 0 K, whether or not that survives to this temperature.", "The force constants were fitted to the forces in 140 randomly displaced supercells, with Born charges found by perturbation theory with PBEsol+U, on the crystal as relaxed in that, with a U of 5 eV on Ag and 2.8 eV on Cr.", "The forces are those of the antiferromagnetic state that was calculated, at 0 K. Heat that the spins carry is left out, and so is their scattering of phonons. That scattering would lower the lattice's part, above all where the spins are disordered. In our test at 300 K, MnF₂, MnO and MnTe, and NiO and Fe₂O₃ with a U, came out at 0.7 to 1.4 times their measured conductivities, but Cr₂O₃ at 3.4 times.", "The strongest bonds set the cubic forces' share, which says little of a loosely held atom.", "The carriers' medians are weighted by the heat that each mode carries, and that of the free path needn't be the product of the other two. These medians follow whichever modes still carry the heat, so more scattering can raise them.", "The carriers' speed along a direction is only its part that way, and the figures that name no direction are of the mean.", "Branches are counted from the lowest at each wavevector.", "The phonons' mesh has 350 wavevectors, and a listed mode's share of the heat is that of all its equivalent wavevectors together. The modes nearest Γ also stand for the longer waves that the mesh misses, so their shares, and those of the lowest frequencies, depend on the mesh.", "Tunnelling between branches is in the conductivity, and is left out of the shares of the heat and of the medians.", "The heat capacity and the diffusivity too are the vibrations' alone.", "Wavevectors q are in the reciprocal axes of the conventional cell.", "The values leave out spin–orbit coupling.", "The remaining notes are on the crystal's structure and ground state.", "r²SCAN can choose the wrong magnetic order, or give one to a crystal that really has none."], "caution": "The crystal's structure or ground state is in some doubt; see the notes after the results.", "structure": {"cell": {"a": 5.096, "b": 8.84, "c": 9.589, "beta": 93.42}, "sites": [["Ag", "4a", 0, 0.0018, 0], ["Cr", "4a", 0.0032, 0.3528, 0.2467], ["Te", "4a", 0.002, 0.3062, 0.7463], ["O", "4a", 0.1439, 0.4751, 0.8529], ["O", "4a", 0.1941, 0.1589, 0.8593], ["O", "4a", 0.1941, 0.2186, 0.354], ["O", "4a", 0.3037, 0.3389, 0.1313], ["O", "4a", 0.3068, 0.2781, 0.6369], ["O", "4a", 0.362, 0.0254, 0.1374]], "relaxed_in": "r²SCAN", "starting_structure": "a calculated one from the Open Quantum Materials Database"}, "values": {"conductivity_W_per_m_K": 5.9, "conductivity_by_axis_W_per_m_K": {"a": 7.5, "b": 7.1, "c": 3.1}, "isotopically_pure_conductivity_W_per_m_K": 6.0, "conductivity_in_100_nm_grains_W_per_m_K": 4.2, "conductivity_by_axis_within_one_100_nm_grain_W_per_m_K": {"a": 5.4, "b": 4.9, "c": 2.2}, "frequency_below_which_heat_is_carried_in_100_nm_grains_cm-1": {"50%": 74, "90%": 193}, "percent_of_heat_by_the_lowest_three_branches_in_100_nm_grains": 53, "lattice_thermal_diffusivity_mm2_per_s": 2.3, "isochoric_heat_capacity_MJ_per_m3_K": 2.58, "heat_carriers": {"median_free_path_nm": 30, "median_speed_km_per_s": 2.7, "median_lifetime_ps": 11, "percent_of_heat_capacity_that_carries_half_the_heat": 1.3}, "heat_carriers_along_the_best_direction": {"median_speed_km_per_s": 2.1, "median_lifetime_ps": 9.7, "percent_of_heat_capacity_that_carries_half_the_heat": 0.9}, "heat_carriers_along_the_worst_direction": {"median_speed_km_per_s": 1.7, "median_lifetime_ps": 14, "percent_of_heat_capacity_that_carries_half_the_heat": 0.51}, "frequency_below_which_heat_is_carried_cm-1": {"50%": 62, "90%": 158}, "percent_of_heat_by_frequency_cm-1": {"0 to 50": 31, "50 to 100": 47, "100 to 150": 11, "150 to 200": 4, "200 to 250": 1, "250 to 300": 1, "over 300": 4}, "percent_of_heat_by_branch": {"1": 19, "2": 22, "3": 23, "4": 8, "5": 6, "6": 3, "7 to 54": 20}, "modes_that_carry_the_most_heat": [{"branch": 3, "at": "q = (0, 1/5, 0)", "equivalent_wavevectors": 2, "frequency_cm-1": 47, "speed_km_per_s": 6.0, "lifetime_ps": 45, "percent_of_heat": 5.4}, {"branch": 3, "at": "q = (1/7, 0, 0)", "equivalent_wavevectors": 2, "frequency_cm-1": 61, "speed_km_per_s": 6.0, "lifetime_ps": 23, "percent_of_heat": 3.6}, {"branch": 3, "at": "q = (0, 1/5, 1/5)", "equivalent_wavevectors": 4, "frequency_cm-1": 52, "speed_km_per_s": 5.4, "lifetime_ps": 22, "percent_of_heat": 3.6}, {"branch": 3, "at": "q = (1/7, 0, −1/5)", "equivalent_wavevectors": 2, "frequency_cm-1": 62, "speed_km_per_s": 5.5, "lifetime_ps": 25, "percent_of_heat": 2.6}, {"branch": 2, "at": "q = (1/7, 1/5, 0)", "equivalent_wavevectors": 4, "frequency_cm-1": 40, "speed_km_per_s": 3.1, "lifetime_ps": 33, "percent_of_heat": 2.1}, {"branch": 3, "at": "q = (0, 0, 1/5)", "equivalent_wavevectors": 2, "frequency_cm-1": 29, "speed_km_per_s": 3.8, "lifetime_ps": 38, "percent_of_heat": 1.6}, {"branch": 2, "at": "q = (1/7, 1/5, −1/5)", "equivalent_wavevectors": 4, "frequency_cm-1": 42, "speed_km_per_s": 3.0, "lifetime_ps": 28, "percent_of_heat": 1.5}, {"branch": 2, "at": "q = (0, 1/5, 1/5)", "equivalent_wavevectors": 4, "frequency_cm-1": 30, "speed_km_per_s": 2.8, "lifetime_ps": 33, "percent_of_heat": 1.5}], "heat_capacity_weighted_anharmonic_linewidth_percent_of_frequency": 1.5, "cubic_forces_at_classical_thermal_displacements_percent_of_harmonic": 15, "four_phonon_percent_of_heat_carrying_phonons_scattering": 6, "tunnelling_percent_of_conductivity": 4}, "ground_state": {"method": "r²SCAN", "program": "dft", "energy_above_hull_meV_per_atom": 59, "magnetic_order": "antiferromagnetic"}, "notes_on_the_results": {"notes": ["The conductivity would be 7% higher without four-phonon scattering, and 1% lower in the relaxation-time approximation.", "Our own correction for the longest sound waves, which phono3py's mesh samples poorly, gives 13% of the conductivity.", "The grains' walls are taken to scatter every phonon. The conductivity in grains includes 0.27 W/(m K) of tunnelling, which was calculated again with the walls' scattering added to the modes' widths. The values by axis within one grain include tunnelling.", "Tunnelling isn't calculated again for the mean values without four-phonon scattering and with one isotope of each element, but is held at 0.27 W/(m K).", "By the fitted force constants, the lowest optical mode at Γ is 57 cm⁻¹, moving the atoms mostly along a, with 49% of its kinetic energy on Te, 34% on O and 17% on Cr; and the lowest mode of the waves that double the cell, at q = (0, 0, 1/2), is 35 cm⁻¹, with 38% of its kinetic energy on Te, 28% on O, 20% on Ag and 15% on Cr. Under 40 cm⁻¹ the fit can be off by tens of cm⁻¹, and can hide a weak instability. A mode can be low because its atoms are heavy, so these shares needn't show which atom is held most loosely.", "A separate calculation of its harmonic spectrum, by frozen waves, found no imaginary mode at its own wavevectors.", "The remaining notes are on the crystal's structure and ground state.", "The crystal's relaxation began in space group P-31c with 18 atoms in the primitive cell, and didn't keep that symmetry.", "Without a U, the gap in r²SCAN of a compound with moments on an open d shell can be several times too narrow."]}, "run_times": {"this_property": ["Drawing of randomly displaced supercells: 4 s on 4 vCPUs (AMD EPYC).", "r²SCAN single point, 146 runs (spin-polarised): from 32 s (54 atoms, 3×3×3 k-mesh) to 5.7 min (90 atoms, 48 k-points) on 16 vCPUs (AMD EPYC), summing to 4.3 h.", "PBEsol+U single point, 10 runs (18 atoms, spin-polarised): from 13 s (30 k-points, light settings) to 37 s (48 k-points) on 4 vCPUs (AMD EPYC), summing to 4.2 min.", "PBEsol+U single point, 2 runs (18 atoms, spin-polarised): 34 s (180 k-points) and 42 s (240 k-points) on 16 vCPUs (AMD EPYC).", "PBEsol+U search for the lowest filling of the orbitals, 2 runs (18 atoms, 12 k-points, spin-polarised, light settings): 11 to 61 s each on 4 vCPUs (AMD EPYC).", "PBEsol+U relaxation (18 atoms, 108 k-points, spin-polarised, 7 steps): 48 s on 16 vCPUs (AMD EPYC).", "PBEsol+U single point with band energies, 2 runs (18 atoms, 180 k-points, spin-polarised): 41 s (bands at 91 k-points) and 69 s (bands at 308 k-points) on 16 vCPUs (AMD EPYC).", "PBEsol+U DFPT permittivity and Born charges with their ground state (18 atoms, 180 k-points, further k-points of its own for the field's response, spin-polarised): 9.5 min on 16 vCPUs (AMD EPYC).", "phono3py and FourPhonon, phonon Boltzmann transport with three-phonon scattering and randomly sampled four-phonon processes, after a fit of force constants to given forces (18 atoms, 350 three-phonon q-points): 9.5 min on 16 vCPUs (AMD EPYC).", "Together these used 76 vCPU-hours."]}}